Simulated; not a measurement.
{"formula": "Nb2Rh2GaSb", "space_group": "I-42d", "property": "Mössbauer parameters", "of": {"nucleus": "121Sb"}, "method": {"name": "r²SCAN", "program": "dft", "known_error": "In our tests its isomer shifts missed 16 measured ones by 0.5 mm/s on average, and its quadrupole couplings missed 83 measured ones of various elements, three of them Sb's, by 10% in the median."}, "notes": ["The parameters are for atoms at rest. Velocities are for the γ ray of 37.13 keV. The coupling is eQVzz, for the ground level's tabulated quadrupole moment Q of −543 mb (Stone, IAEA, INDC(NDS)-0833, 2021).", "The isomer shift is against InSb, from the density at the nucleus by a straight line that is fitted to the measured shifts of 16 sites. In our tests that line put InSb itself at +0.47 mm/s, and not at zero. How well it ranks similar crystals hasn't been tested.", "Spin–orbit coupling is left out, which can move the gradients at and beside Sb. In our tests it moved some heavy elements' by next to nothing, and Bi's in Bi₂Se₃ by over half.", "The remaining notes are on the crystal's structure and ground state.", "In an intermetallic compound, boride, carbide or silicide of a transition metal, the gap in r²SCAN can be too wide as well as too narrow."], "values": {"sites": {"Sb": {"isomer_shift_mm_per_s": 2.69, "quadrupole_coupling_mm_per_s": -0.75, "Vzz_1e21_V_per_m2": 1.72, "asymmetry": 0, "Vzz_axis": "along c"}}}, "structure": {"cell": {"a": 6.069, "c": 12.111}, "sites": [["Nb", "8c", 0, 0, 0.2441], ["Rh", "8d", 0.2461, 0.25, 0.125], ["Ga", "4a", 0, 0, 0], ["Sb", "4b", 0, 0, 0.5]], "relaxed_in": "r²SCAN", "starting_structure": "a calculated one from the Open Quantum Materials Database"}, "ground_state": {"method": "r²SCAN", "program": "dft", "energy_above_hull_meV_per_atom": 3, "magnetic_order": "none"}, "notes_on_the_results": {"notes": ["By Löwdin's projections, Sb's valence shell holds 1.46 s and 3.55 p electrons, of which the p orbital along the axis of Vzz holds 1.18 electrons, and the two across it 1.18 each on average. These counts move charge from anions to cations, so they compare only between sites with like neighbours, and to about 0.03 electron. In our tests an imbalance of under 0.2 electron followed the gradient poorly. In a few test crystals an s electron was worth about −19 mm/s of shift, and a p electron +1."]}, "run_times": {"this_property": ["r²SCAN single point with electric field gradients (12 atoms, 200 k-points): 19 s on 4 vCPUs (AMD EPYC).", "r²SCAN single point (12 atoms, 200 k-points): 27 s on 4 vCPUs (AMD EPYC).", "Together these used 3.1 vCPU-minutes."]}}